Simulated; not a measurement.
{"formula": "Hf6Si2B", "space_group": "P-62m", "property": "electric field gradients and quadrupole couplings", "method": {"name": "r²SCAN", "program": "dft", "known_error": "In our tests on 74 crystals, 83 quadrupole couplings of various elements lay typically 10% from the measured ones, and within 25% four times in five, though small ones can be far off."}, "notes": ["The gradients are for atoms at rest. Vzz is the tensor's principal value of largest size. A coupling is the size of eQVzz/h, for the isotope's tabulated quadrupole moment Q (Stone, IAEA, INDC(NDS)-0833, 2021). A site's number counts its element's sites in the structure's order.", "Spin–orbit coupling is left out, which can move the gradients at and beside Hf. In our tests it moved some heavy elements' by next to nothing, and Bi's in Bi₂Se₃ by over half."], "caution": "Some of these results are doubtful; see the notes after them.", "values": {"sites": {"Hf1": {"Vzz_1e21_V_per_m2": 8.82, "asymmetry": 0.95, "isotope": "177Hf", "quadrupole_coupling_size_MHz": 719, "highest_NQR_line_MHz": 139}, "Hf2": {"Vzz_1e21_V_per_m2": 7.74, "asymmetry": 0.65, "isotope": "177Hf", "quadrupole_coupling_size_MHz": 631, "highest_NQR_line_MHz": 129}, "Si": {"Vzz_1e21_V_per_m2": 2.05, "asymmetry": 0.0}, "B": {"Vzz_1e21_V_per_m2": -0.99, "asymmetry": 0.0, "Vzz_axis": "along c", "isotope": "11B", "quadrupole_coupling_size_MHz": 0.977, "highest_NQR_line_MHz": 0.488}}}, "structure": {"cell": {"a": 7.233, "c": 3.543}, "sites": [["Hf", "3f", 0.2402, 0, 0], ["Hf", "3g", 0.5937, 0, 0.5], ["Si", "2c", "1/3", "2/3", 0], ["B", "1b", 0, 0, 0.5]], "relaxed_in": "r²SCAN", "starting_structure": "a calculated one from the Alexandria database"}, "ground_state": {"method": "r²SCAN", "program": "dft", "energy_above_hull_meV_per_atom": 58, "magnetic_order": "none"}, "notes_on_the_results": {"notes": ["By Löwdin's projections, B's p orbital along the axis of Vzz holds 0.98 electrons, and the two across it 0.90 each on average. These counts move charge from anions to cations, so they compare only between sites with like neighbours, and to about 0.03 electron. In our tests an imbalance of under 0.2 electron followed the gradient poorly.", "At Hf1, Hf2 and Si, a coarser mesh of k-points may change the gradient by up to a quarter, or by 0.04 × 10²¹ V/m² where it is small.", "Where the asymmetry is near 1, Vzz's sign and axis say little."]}, "run_times": {"this_property": ["r²SCAN single point with electric field gradients (9 atoms, 3,312 k-points): 28 s on 16 vCPUs (AMD EPYC).", "r²SCAN single point with electric field gradients (9 atoms, 1,458 k-points): 83 s on 4 vCPUs (Intel Xeon).", "r²SCAN single point (9 atoms, 686 k-points): 57 s on 4 vCPUs (Intel Xeon).", "Together these used 17 vCPU-minutes."]}}